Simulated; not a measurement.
{"formula": "V4O7", "space_group": "P-1", "property": "sound speeds, the Debye temperature, and rough estimates of the thermal conductivity", "method": {"name": "Christoffel's equation for sound, starting from the crystal as relaxed in rev-vdW-DF2", "program": "VASP 6.6.1", "run_in": "rev-vdW-DF2", "by_quantity": ["Debye temperature, longitudinal speed of sound, transverse speed of sound: rev-vdW-DF2, from the elastic constants"], "in_general": "The elastic constants, from strained cells in the ground state's own method, give the speeds and the Debye temperature. Cahill's model gives the conductivity of a glass, and Slack's formula a rough one for the crystal, with no scattering calculated and the anharmonicity guessed from Poisson's ratio. In our test on 51 measured crystals, with r²SCAN's elastic constants, Slack's was typically off by a factor of 2.6, either way. The ground state's own program gives the stresses. Our own scripts fit the elastic constants to them, and apply the published formulas.", "caveats": ["The ground state's runs didn't search the filling of the open d or f shell, so a state of lower energy, perhaps with a gap, may have been missed."]}, "values": {"longitudinal_sound_speed_of_a_polycrystal_in_km/s": 8.3, "shear_sound_speed_of_a_polycrystal_in_km/s": 4.32, "Debye_mean_of_the_sound_speeds_in_km/s": 4.81, "highest_sound_speed_in_any_direction_in_km/s": 8.74, "lowest_sound_speed_in_any_direction_in_km/s": 3.5, "acoustic_impedance_of_a_polycrystal_in_MRayl": 39.5, "Debye_temperature_from_the_elastic_constants_in_K": 664, "least_lattice_thermal_conductivity_at_300_K_by_Cahill's_model_in_W/(m_K)": 1.48, "lattice_thermal_conductivity_at_300_K_by_Slack's_formula_in_W/(m_K)": null}, "structure": {"cell": {"a": 5.513, "b": 6.766, "c": 7.009, "alpha": 64.41, "beta": 70.68, "gamma": 75.2}, "sites": [["V", "2i", 0.1807, 0.1039, 0.2589], ["V", "2i", 0.187, 0.0932, 0.7616], ["V", "2i", 0.2812, 0.6295, 0.5843], ["V", "2i", 0.2903, 0.6291, 0.0817], ["O", "2i", 0.0273, 0.1722, 0.019], ["O", "2i", 0.0845, 0.3901, 0.2577], ["O", "2i", 0.1702, 0.7754, 0.2979], ["O", "2i", 0.2063, 0.947, 0.5649], ["O", "2i", 0.3542, 0.3341, 0.5907], ["O", "2i", 0.399, 0.5325, 0.84], ["O", "2i", 0.4713, 0.8976, 0.8623]], "relaxed_in": "rev-vdW-DF2", "starting_structure": "a measured one from the Crystallography Open Database"}, "notes_on_the_results": {"notes": ["Sound, from the elastic constants by VASP's rev-vdW-DF2: in a polycrystal 8.30 km/s lengthwise and 4.32 in shear, from a bulk modulus of 210 GPa, a shear modulus of 88.6 GPa and a density of 4.75 g/cm³. Its acoustic impedance is 39.5 MRayl.", "The three waves' speeds in km/s are 7.91, 4.85 and 4.17 along a; 8.22, 4.61 and 4.08 along b; 8.48, 4.54 and 3.68 along c. Over all directions they range from 3.50 to 8.74.", "Debye temperature: 664 K, from a mean speed of 4.81 km/s, which is over the single crystal's directions and weights the slowest waves most.", "Cahill's model gives 1.48 W/(m K) at 300 K for the conductivity that its lattice would have as a glass, which is roughly the least that it could have.", "In rev-vdW-DF2 it is a metal, whose electrons carry and scatter heat, so Slack's estimate is left out."]}, "run_times": {"this_calculation": ["The learned potential PET-OMat, finite-difference Hessian to precondition DFT's relaxation, 13 runs (22 atoms): 10 to 12 s each on 4 vCPUs (Intel Xeon), summing to 2.3 min.", "VASP, rev-vdW-DF2 relaxation in a fixed cell for the elastic constants, 13 runs (22 atoms, 504 k-points, spin-polarised): from 4.0 h (10 steps) to 8.8 h (9 steps) on 32 vCPUs, summing to 72 h.", "Together these used 2302 vCPU-hours."]}}